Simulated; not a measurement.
{"formula": "Sc6PdIn2", "space_group": "P-62m", "property": "magnetic ground state among collinear orders", "method": {"name": "r²SCAN", "program": "dft", "known_error": "On metals with no moment on V to Ni or in an f shell in our tests, it told rightly whether a magnet has a net moment or is an antiferromagnet in 4 of 7, gave moments to 7 of 18 that have no magnetic order, and made weak magnets' moments several times too large. Its competing phases and elements may have used any of our builds. Put on one zero, their energies agreed within 0.13 meV per atom in nine of ten, but about one magnetic run in fifty ended in another state."}, "notes": ["The moments are spins alone, and a site's is that within a sphere whose radius is about 0.4 of its atom's shortest bond.", "A label such as Sc1 counts that element's sites, in the structure's order.", "The polarisation is averaged over about 0.1 eV.", "r²SCAN can give a metal moments that are too large, or that the real one lacks, and can choose the wrong order."], "caution": "Some of these results are doubtful; see the notes after them.", "values": {"magnetic_order": "ferromagnetic", "kind_of_order_is_decided_in_this_method": true, "net_moment_μB_per_formula_unit": 3.33, "magnetisation_T": 0.19, "site_moments_μB": {"Sc1": 0.39, "Sc2": 0.22, "Pd": 0.07, "In": -0.06}, "spin_polarisation_at_fermi_level_percent": 67, "list_of_orders": [{"order": "parallel spins", "energy_meV_per_magnetic_atom": 0}, {"order": "spins opposed in none of the Sc1–Sc1 pairs at 3.52 Å and 2/3 of the Sc2–Sc2 pairs at 5.42 Å (0.2 μB on only 2/3 of the Sc)", "energy_meV_per_magnetic_atom": 28}, {"order": "spins opposed in all of the Sc1–Sc1 pairs at 3.52 Å (0.2 μB on only half of the Sc)", "energy_meV_per_magnetic_atom": 47}]}, "structure": {"cell": {"a": 8.201, "c": 3.52}, "sites": [["Sc", "3f", 0.3934, 0, 0], ["Sc", "3g", 0.7492, 0, 0.5], ["Pd", "1a", 0, 0, 0], ["In", "2d", "1/3", "2/3", 0.5]], "relaxed_in": "r²SCAN", "starting_structure": "a calculated one from the Alexandria database"}, "ground_state": {"method": "r²SCAN", "program": "dft", "energy_above_hull_meV_per_atom": 20}, "notes_on_the_results": {"notes": ["By their coarse meshes of k-points, the list's energies can be several meV off.", "This is the lowest state found from seven collinear starts. The list's distances and energies, per Sc, are from rougher runs with fewer k-points, on the structure relaxed from parallel spins. With the two compared states relaxed and with the full k-points, the best other state lies 26 meV per Sc higher. The list leaves out the state without moments, which lies at +53."]}}